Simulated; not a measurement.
{"formula": "BaNi2(PO4)2", "space_group": "R-3", "property": "Raman spectrum", "method": {"name": "harmonic modes at Γ, from force constants by displacements in r²SCAN+U, and Raman tensors by perturbation theory in PBEsol, with Placzek's formula for a powder's areas at 532 nm and 300 K, off resonance", "program": "The DFT code, with our own scripts for the modes, their symmetries and their areas", "known_error": "In our tests on 11 magnets with a gap, ten of them with a U, half of 62 measured Raman lines were met within 1.2%, and nine in ten within 3.8%."}, "notes": ["Strongest means of largest area. Widths aren't calculated, and a narrow line may stand taller.", "At third order the DFT code takes a magnet only in a GGA without a U, whose gap is usually far too narrow, and the response may then be several times too large. So the lines' areas, the permittivity and any longitudinal frequency are unsettled, and nothing that rests on them counts as a value.", "Only a few kinds of bond are examined in naming a mode's motion, so it may also stretch others.", "Scattering by magnons is left out.", "The remaining notes are on the crystal's structure and ground state.", "In our tests on oxides of divalent Mn or Ni, the gap in r²SCAN with a U was mostly too narrow, by up to 1.8 eV.", "r²SCAN+U can choose the wrong magnetic order, or give one to a crystal that really has none."], "caution": "Some of these results are doubtful; see the notes after them.", "values": {"lines_allowed_by_symmetry": 12, "strongest_line_cm-1": null, "strongest_line_percent_of_area": null, "strongest_line_efficiency_1e-9_per_cm_per_sr": null, "total_efficiency_1e-9_per_cm_per_sr": null, "lines": [{"frequency_cm-1": 175, "symmetry": "Ag", "area_percent_of_strongest": null, "kinetic_energy_and_motion": "Ni 91%"}, {"frequency_cm-1": 195, "symmetry": "Eg", "area_percent_of_strongest": null, "kinetic_energy_and_motion": "O 68%, P 17%"}, {"frequency_cm-1": 204, "symmetry": "Eg", "area_percent_of_strongest": null, "kinetic_energy_and_motion": "O 68%, Ni 16%, P 16%"}, {"frequency_cm-1": 280, "symmetry": "Eg", "area_percent_of_strongest": null, "kinetic_energy_and_motion": "Ni 66%, O 34%"}, {"frequency_cm-1": 280, "symmetry": "Ag", "area_percent_of_strongest": null, "kinetic_energy_and_motion": "O 58%, P 42%; shifts PO₄ groups"}, {"frequency_cm-1": 381, "symmetry": "Ag", "area_percent_of_strongest": null, "kinetic_energy_and_motion": "O 91%; turns PO₄ groups"}, {"frequency_cm-1": 439, "symmetry": "Eg", "area_percent_of_strongest": null, "kinetic_energy_and_motion": "O 98%; bends PO₄ groups"}, {"frequency_cm-1": 560, "symmetry": "Ag", "area_percent_of_strongest": null, "kinetic_energy_and_motion": "O 87%; bends PO₄ groups"}, {"frequency_cm-1": 598, "symmetry": "Eg", "area_percent_of_strongest": null, "kinetic_energy_and_motion": "O 71%, P 28%; bends PO₄ groups"}, {"frequency_cm-1": 941, "symmetry": "Eg", "area_percent_of_strongest": null, "kinetic_energy_and_motion": "O 61%, P 39%; stretches P–O antisymmetrically"}, {"frequency_cm-1": 943, "symmetry": "Ag", "area_percent_of_strongest": null, "kinetic_energy_and_motion": "O 99%; stretches P–O symmetrically"}, {"frequency_cm-1": 1165, "symmetry": "Ag", "area_percent_of_strongest": null, "kinetic_energy_and_motion": "O 56%, P 44%; stretches P–O antisymmetrically"}], "optical_modes_by_where_symmetry_allows_them": {"Raman": "6Ag + 6Eg", "infrared": "6Au + 6Eu"}, "mean_electronic_permittivity_in_PBEsol": null}, "structure": {"cell": {"a": 4.809, "c": 23.379}, "sites": [["Ba", "3a", 0, 0, 0], ["Ni", "6c", 0, 0, 0.1688], ["P", "6c", 0, 0, 0.4268], ["O", "6c", 0, 0, 0.362], ["O", "18f", 0.0088, 0.3111, 0.5517]], "relaxed_in": "r²SCAN+U (U = 2.4 eV on Ni)", "starting_structure": "a measured one from the Crystallography Open Database"}, "ground_state": {"method": "r²SCAN+U", "program": "dft", "energy_above_hull_meV_per_atom": 0, "magnetic_order": "antiferromagnetic"}, "notes_on_the_results": {"notes": ["By the unsettled areas, the line of largest area, at 280 cm⁻¹ and of symmetry Ag, has an efficiency of 182 × 10⁻⁹ per cm and steradian, and 26% of the area of all the lines. Together, they have 693 × 10⁻⁹ per cm and steradian.", "In the vibration at 280 cm⁻¹, with the largest move of an atom taken as 0.1 Å, the first-order changes of length include +0.04 to +0.05 Å for Ni–O (2.06 to 2.07 Å long) and −0.06 to −0.02 Å for Ba–O (2.86 to 3.15 Å long, and changing most at 3.15).", "For the three strongest lines by the unsettled areas, the sites with at least 15% of the kinetic energy are: P (42%), O2 (36%) and O1 (22%) in the Ag line at 280 cm⁻¹; O2 (45%), O1 (23%), Ni (16%) and P (16%) in the Eg line at 204 cm⁻¹; O1 (49%) and P (44%) in the Ag line at 1165 cm⁻¹. An element's sites are numbered in the structure's order.", "With a least direct gap of only 1.50 eV in PBEsol, the Raman strengths are rough, and in our test a gap of 1.2 eV gave ZnO the wrong strongest line. They grow fast as a gap narrows, so any error in the gap shows in them, and a laser of 2.33 eV that is near the real gap, or above it, gives other strengths, by resonance.", "A separate calculation of its harmonic spectrum, by frozen waves, found no imaginary mode at its own wavevectors."]}, "run_times": {"this_property": ["r²SCAN+U finite-difference Γ-point phonons with their ground state (13 atoms, 64 k-points, spin-polarised): 2.3 min on 16 vCPUs (AMD EPYC).", "PBEsol single point, 3 runs (13 atoms, spin-polarised): from 11 s (64 k-points) to 28 s (256 k-points) on 4 vCPUs (AMD EPYC), summing to 50 s.", "PBEsol DFPT Raman tensors and χ⁽²⁾ with their ground state (13 atoms, 5×5×5 k-mesh, 6×6×6 k-mesh for the field's response in a reduced basis, spin-polarised): 12 min on 16 vCPUs (AMD EPYC).", "PBEsol single point with band energies, 2 runs (13 atoms, 256 k-points, spin-polarised): 16 s (bands at 57 k-points) and 17 s (bands at 69 k-points) on 16 vCPUs (AMD EPYC).", "Together these used 4.1 vCPU-hours."]}}